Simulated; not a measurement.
{"formula": "SnPO3F", "space_group": "P2_1/c", "property": "point defect", "of": {"defect": "O vacancy", "site": ["O", "4e", 0.2401, 0.5752, 0.9829]}, "method": {"name": "DD-RSH-CAM supercell at one k-point, with the atoms held where r²SCAN+rVV10 left them after a search in PBEsol, and corrected for its size", "program": "VASP 6.6.1, with our DFT code for the band gap and the permittivities, and pydefect 0.10.1 for the correction", "known_error": "Seven anion vacancies' levels were 0.2 eV from measured ones on average."}, "notes": ["Only the nearest neighbours are listed, so longer bonds may be left out.", "In our tests on nine oxides of Zn, Cd or main-group metals, DD-RSH-CAM's gap was always wider than the measured one, by 0.7 eV on average. So this gap may be too wide, and levels may lie nearer one edge or both than is given.", "The remaining notes are on the crystal's structure and ground state.", "The gap in r²SCAN+rVV10 is typically 20 to 30% too narrow, by our tests."], "caution": "Some of these results are doubtful; see the notes after them.", "values": {"host_band_gap_eV": 5.89, "stable_charges": [2, 0], "further_charges_may_be_stable": true, "transition_levels": [{"charges": "+2/0", "above_valence_band_eV": 2.53, "below_conduction_band_eV": 3.36}]}, "structure": {"cell": {"a": 4.623, "b": 12.443, "c": 6.099, "beta": 98.1}, "sites": [["Sn", "4e", 0.0289, 0.1249, 0.2655], ["P", "4e", 0.4029, 0.6483, 0.8419], ["O", "4e", 0.2132, 0.7302, 0.7071], ["O", "4e", 0.2401, 0.5752, 0.9829], ["O", "4e", 0.3138, 0.1948, 0.5387], ["F", "4e", 0.4998, 0.5718, 0.6614]], "relaxed_in": "r²SCAN+rVV10", "starting_structure": "a calculated one from the Materials Project"}, "ground_state": {"method": "r²SCAN+rVV10", "program": "our DFT code", "energy_above_hull_meV_per_atom": 0, "magnetic_order": "none"}, "notes_on_the_results": {"notes": ["Charges from +2 to 0 were calculated, in a supercell of 96 atoms whose images lie 10.3 Å apart. There, at one mean-value k-point, away from Γ, VASP relaxed eight defect structures with PBEsol, and then, with r²SCAN+rVV10, the best at each charge that the defect held. A relaxation stops, often at its first step in the second functional, once it is predicted to gain under 4 meV more in the first or 8 meV in the second, and that gain is counted. One that runs out of steps may have up to 50 meV left. The size correction (after Kumagai and Oba) uses a static permittivity of 7.8 to 8.9 by axis. Of two sites it is on the one that is lowest at a charge of +2, by 2.02 eV in PBEsol. Its other charges were started only there, and on another site its levels may differ.", "VASP then ran DD-RSH-CAM on three of the defect's structures and on the perfect cell, with the atoms held. Those are the states that were stable in r²SCAN or might become so, and the hybrid hasn't tested any other charge. The valence-band top is the perfect cell's highest level, moved by r²SCAN's step from its k-point to the true top, and the gap of 5.9 eV is DD-RSH-CAM's by our DFT code. These values leave out spin–orbit coupling, which narrows the ground state's gap by 0.02 eV. DD-RSH-CAM's share of exact exchange falls from 100% at short range to 32% at long range, which is the inverse of the crystal's electronic permittivity, and is half way between at 0.4 Å.", "As the Fermi level rises through the gap, the defect's charge goes from +2 to 0. (+2/0) lies 2.53 eV above the valence-band top and 3.36 eV below the conduction-band bottom. It takes more than one electron at once (negative U), and there the charge +1 lies 1.42 eV higher. No negative state was found to be stable in the gap.", "Counting from the valence-band top, the study from r²SCAN+rVV10's energies, in HSE06's gap of 4.5 eV, has (+2/0) at 1.49 eV. That puts (+2/0) 2.96 eV below HSE06's conduction-band bottom.", "At a charge of +2, one P atom nearby moves 1.1 Å away from the site, and then has 3 O at 1.48 to 1.63 Å and 1 F at 1.54 Å. At a charge of 0, its nearest P (at first 1.52 Å away) moves about 0.2 Å inwards.", "At a charge of +2, DD-RSH-CAM leaves a force of 1.4 eV/Å, net of any in the perfect cell, on an atom, so that state might gain up to some tenths of an eV by relaxing.", "At a charge of 0 at least one starting structure didn't settle, or rearranged the whole cell, and is left out. It didn't settle on every site, so a lower one may have been missed. No run was made at a negative charge, since the search stops where PBEsol shows no level of the defect's own for more electrons, so such a state isn't ruled out.", "The study in r²SCAN has these doubts, which the hybrid hasn't tested. With the Fermi level at the conduction-band bottom, F on O's site and a distant vacancy of F together cost 2.1 eV less, so there this vacancy may turn into such a pair."]}, "run_times": {"this_property": ["Our DFT code, r²SCAN DFPT permittivity and Born charges with their ground state (24 atoms, 24 k-points, further k-points of its own for the field's response): 15 s on 16 vCPUs (AMD EPYC).", "Our DFT code, RPA@r²SCAN dielectric matrix at one q-point with its ground state (24 atoms, 3 k-points, 1,449 empty bands, 150 eV screening cutoff): 50 s on 16 vCPUs (AMD EPYC).", "Our DFT code, DD-RSH-CAM single point (24 atoms, 18 k-points): 1.8 min on 16 vCPUs (AMD EPYC).", "Our DFT code, DD-RSH-CAM's screened stand-in single point with band energies (24 atoms, 18 k-points, bands at 1 k-point): 86 s on 16 vCPUs (AMD EPYC).", "Our DFT code, r²SCAN single point (24 atoms, 24 k-points): 14 s on 4 vCPUs (AMD EPYC).", "Our DFT code, r²SCAN single point (24 atoms, 112 k-points): 11 s on 16 vCPUs (AMD EPYC).", "Our DFT code, r²SCAN single point with band energies, 3 runs (24 atoms): from 7 s (24 k-points, bands at 24 k-points) to 13 s (56 k-points, bands at 4 k-points) on 16 vCPUs (AMD EPYC), summing to 33 s.", "Our DFT code, HSE06 single point with band energies (24 atoms, 18 k-points, bands at 1 k-point): 2.1 min on 16 vCPUs (AMD EPYC).", "Our DFT code, r²SCAN DFPT Γ-point phonons, permittivity and Born charges with their ground state (24 atoms, 24 k-points, further k-points of its own for the field's response): 65 s on 16 vCPUs (AMD EPYC).", "pydefect, finite-size charge corrections, 10 runs: 2 to 4 s each on 4 vCPUs, summing to 24 s.", "Its runs, timed or not, include those on the perfect crystal, and the semilocal search for the defect's structures."]}}